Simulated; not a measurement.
{"material": "amorphous Al₆₁Mg₃₁Si₈ oxide", "nominal_atomic_percent": {"Al": 25.58, "Mg": 13.0, "O": 58.07, "Si": 3.35}, "how_its_cells_were_made": "The learned potential PET-MAD-S 1.6 cooled 6 melts of about 101 atoms (starting temperature 2900 to 3700 K) at 63 to 82 K/ps, with its pressure corrected to DFT's, to 45% of their starting temperature, and then to 300 K in a few ps. VASP, in r²SCAN+rVV10 without spin, then relaxed each glass's atoms and volume at 0 K. Springs kept the hot anions from pairing. So fast a quench leaves more disorder than a real glass has, and the composition may really crystallise or unmix.", "cell": "Number 2 of 6. One cell's values scatter about the glass's.", "atoms_in_the_cell": {"Al": 26, "Mg": 13, "O": 60, "Si": 4}, "structure": {"method": "A learned potential's quench, last relaxed in r²SCAN+rVV10 by our DFT code.", "cubic_cell_side_angstrom": 10.381, "positions_angstrom": {"Al": [[3.44, 3.64, 2.16], [4.33, 9.01, 0.53], [2.84, 4.26, 5.15], [5.64, 8.19, 8.01], [6.08, 2.53, 1.17], [0.24, 9.86, 0.77], [6.23, 7.44, 5.03], [7.73, 5.47, 0.26], [1.28, 1.92, 3.08], [2.55, 1.03, 0.43], [8.62, 4.24, 2.83], [2.09, 7.16, 1.6], [6.45, 7.78, 1.85], [9.6, 7.31, 1.78], [6.57, 3.22, 9.09], [0.84, 8.54, 6.62], [4.05, 0.77, 2.94], [3.92, 3.2, 9.19], [1.19, 3.3, 7.82], [8.98, 1.22, 2.18], [10.27, 3.69, 5.27], [0.13, 1.01, 5.97], [4.24, 9.69, 5.52], [5.67, 4.57, 4.17], [10.2, 7.43, 9.23], [3.01, 7.68, 8.63]], "Mg": [[6.84, 1.32, 4.02], [1.35, 9.53, 3.59], [2.37, 0.3, 8.11], [4.97, 2.07, 6.22], [4.58, 5.66, 0.94], [1.44, 4.99, 9.98], [8.15, 9.11, 7.2], [5.1, 5.22, 7.07], [5.1, 0.54, 8.64], [9.61, 6.59, 5.09], [1.07, 4.96, 2.61], [7.27, 10.34, 10.3], [9.24, 2.55, 10.06]], "O": [[5.74, 7.62, 3.4], [9.09, 0.62, 0.44], [6.09, 1.57, 10.04], [6.36, 6.47, 0.66], [7.96, 8.16, 5.07], [6.65, 9.66, 8.44], [0.58, 9.8, 5.45], [7.19, 7.32, 7.63], [8.94, 0.5, 6.72], [7.51, 3.7, 0.28], [2.29, 8.81, 7.49], [9.98, 7.98, 3.54], [4.69, 2.29, 2.32], [5.11, 0.29, 4.26], [6.9, 4.87, 8.32], [0.22, 2.09, 4.54], [9.26, 2.99, 6.45], [4.07, 0.47, 6.85], [3.43, 1.53, 9.38], [1.52, 6.88, 9.22], [7.92, 2.24, 8.45], [2.13, 6.58, 3.3], [7.22, 1.55, 2.1], [0.19, 3.64, 9.22], [8.58, 5.73, 1.82], [3.04, 8.6, 4.7], [8.48, 0.09, 3.72], [6.13, 5.75, 5.42], [9.88, 4.87, 4.01], [9.61, 2.95, 2.1], [5.15, 3.08, 7.93], [3.64, 7.43, 0.82], [2.52, 0.82, 3.75], [1.07, 7.11, 5.64], [1.38, 4.05, 6.15], [9.04, 5.67, 6.66], [6.0, 9.17, 0.9], [4.96, 3.81, 0.1], [2.16, 2.34, 1.5], [6.86, 1.86, 5.94], [9.68, 8.36, 0.26], [9.89, 8.32, 7.74], [1.37, 8.75, 1.74], [4.17, 9.09, 9.15], [1.19, 1.6, 7.27], [4.47, 6.78, 8.19], [7.15, 3.78, 3.63], [2.2, 3.65, 3.59], [8.86, 6.15, 9.33], [0.28, 0.52, 2.35], [3.35, 5.92, 5.5], [8.07, 8.32, 2.26], [2.63, 4.11, 8.53], [2.66, 4.92, 1.15], [4.48, 3.62, 5.25], [5.38, 8.5, 6.19], [3.65, 10.37, 1.38], [1.37, 0.09, 9.96], [4.67, 4.84, 2.76], [0.56, 6.25, 1.24]], "Si": [[8.15, 1.92, 6.89], [2.49, 7.07, 4.8], [8.59, 8.87, 3.72], [8.03, 5.94, 7.84]]}}, "density": {"method": "The volume that VASP's r²SCAN+rVV10 gave after the learned potential's quench.", "known_error": "It was 4% from the measured density (root mean square) in 45 oxide glasses and dense films.", "g_per_cm3": 3.1}, "thermal_conductivity": {"method": "Calculated by the harmonic theory of Allen and Feldman, in r²SCAN+rVV10 without spin, by our plane-wave PAW DFT code. That relaxed the cell's atoms again at its volume, to 0.003 eV/Å, and found its force constants by perturbation theory, at 500 eV and Γ. They were interpolated to 4×4×4 wavevectors, with the long-ranged forces of the Born charges. A mode's diffusivity sums its couplings to the others by the heat flux, and we gave that sum's delta function a Gaussian's standard deviation of 1.4 meV, which is four spacings of the lower half of the modes. The modes have Bose–Einstein statistics, and the structure is frozen at every temperature. Anharmonicity, the long free paths of sound waves, any electrons' heat and a film's interfaces are left out.", "known_error": "It usually reads low, and it failed its check on films. For about 55 bulk oxide glasses at room temperature, it gave a median 0.8 of the measured value, and 0.65 to 1.1 for eight in ten. About a quarter of those were measured as diffusivities, which we multiplied by our own heat capacities. For 19 oxide and nitride films the median was 0.8 too, but that range was 0.5 to 1.6, and it predicted the changes between one laboratory's films no better than assuming none. In–Zn and In–Ga–Zn oxides read 0.45 to 0.75, and no oxide of Hf or Zr could be checked. Other temperatures are nearly unchecked, and the cold values can be much lower still, as Si₃N₄'s was at 100 K.", "at_300_k_w_per_m_k": 1.47, "along_x_y_and_z_at_300_k_w_per_m_k": [1.54, 1.47, 1.42], "by_temperature_w_per_m_k": {"100 K": 0.601, "150 K": 0.933, "200 K": 1.18, "250 K": 1.35, "300 K": 1.47, "400 K": 1.63, "500 K": 1.72, "600 K": 1.78}}, "dielectric_response": {"method": "Perturbation theory in r²SCAN+rVV10 by our DFT code, on a shifted 2×2×2 mesh, with the ions' part from the harmonic modes at Γ. One soft mode can dominate that part in a cell.", "known_error": "These weren't themselves checked against measurements. In 356 oxide cells both constants were a median 2% above those of a method in VASP, whose static constant erred by about 25% against measured oxides. That one was 1.6 to 1.8 times too high for five of nine films with much La or Zr, and only 0.4 to 0.6 of the four highest measured constants, those of Nb₂O₅, SrTa₂O₆, LaLuO₃ and a bismuth borate.", "electronic_dielectric_constant": 2.8, "static_dielectric_constant": 10.1, "mean_born_charges_e": {"Al": 2.7, "Mg": 2.05, "O": -1.82, "Si": 3.1}}, "run_times": ["r²SCAN+rVV10 relaxation, perturbation theory with a field and Allen–Feldman sums in our DFT code (103 atoms): 373 s on 16 vCPUs (AMD EPYC)."]}